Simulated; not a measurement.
{"formula": "HfZrTiNi2Pd2As4", "space_group": "Pm", "property": "band gap", "method": {"name": "HSE06, without phonons or spin–orbit coupling, but for the values that name the coupling", "program": "dft", "known_error": "In our tests HSE06 closed several narrow gaps, of up to 0.3 eV, and an optical one of 0.75 eV. A zero can also be false where the real crystal has a lower symmetry."}, "values": {"band_gap_eV": 0.0, "band_gap_with_spin_orbit_eV": 0.0}, "structure": {"cell": {"a": 6.491, "b": 3.834, "c": 7.342, "beta": 91.04}, "sites": [["Hf", "1a", 0, 0, 0], ["Zr", "1b", 0.4447, 0.5, 0.5124], ["Ti", "1a", 0.5144, 0, 0.1265], ["Ni", "1a", 0.5968, 0, 0.7693], ["Ni", "1b", 0.3549, 0.5, 0.8782], ["Pd", "1a", 0.1187, 0, 0.3836], ["Pd", "1b", 0.819, 0.5, 0.256], ["As", "1a", 0.222, 0, 0.7118], ["As", "1a", 0.7269, 0, 0.4592], ["As", "1b", 0.2398, 0.5, 0.1784], ["As", "1b", 0.7214, 0.5, 0.9161]], "relaxed_in": "r²SCAN", "starting_structure": "a calculated one from the Open Quantum Materials Database"}, "ground_state": {"method": "r²SCAN", "program": "dft", "energy_above_hull_meV_per_atom": 21, "band_gap_eV": 0.0, "band_gap_with_spin_orbit_eV": 0.0, "magnetic_order": "none"}, "notes_on_the_results": {"notes": ["The valence and conduction bands overlap, by at least 0.42 eV.", "When HSE06 is made self-consistent with spin–orbit coupling, any gap is still under 0.05 eV."]}, "run_times": {"this_property": ["HSE06 single point with band energies (11 atoms, 105 k-points, bands at 16 k-points): 42 s on 16 vCPUs (AMD EPYC).", "HSE06+SOC single point with band energies (11 atoms, 105 k-points, bands at 4 k-points): 5.0 min on 32 vCPUs (AMD EPYC).", "Together these used 2.8 vCPU-hours."]}}